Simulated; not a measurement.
{"title": "Electromigration: the electrons' wind on dissolved Pt as it jumps into a vacancy of Mo", "method": "Plane-wave PAW DFT, at 570 eV with a Fermi–Dirac smearing of 0.1 eV and no spin–orbit coupling, in a cell of 64 sites at the cold lattice. r²SCAN relaxed this named jump's ends, from shaken starts, and its path, by a nudged elastic band of five images, and searched its start and top for lower electronic states. Other routes through the crystal weren't searched here. On a spline through that band, and with no further relaxation, 9 images (half of them by symmetry) gave self-consistent Hamiltonians on 5×5×5 k-points, which the program projected on s, p and d orbitals on 2×2×2. The highest energy is that of a parabola through the top three. The wind is from our own script, and not from that program. It sets each Hamiltonian into the infinite crystal, solves for the scattered waves at the Fermi level (broadened by 0.06 eV) to all orders, fills them as a current would with one relaxation time for all, and sums their work on the atom and its yielding neighbours. Between images it interpolates the Hamiltonians by a cubic, and takes more points of that wherever the force peaks. PBEsol, RPBE and LAK take the same path, scaled to each one's own volume of the crystal, and start from the same spin state. This is a jump in the bulk, whereas atoms in a thin line mostly move along its boundaries and faces. LAK's energies aren't given.", "our tests": "From cells of 64 sites to ones of 108 or 125, r²SCAN's K changed by 1 to 11% for the own atoms of Al, Cu and Mo, by 9 µΩ·cm (over half of a value near zero) for Rh's, and by 40% for Ni in NiAl. From about 100 sites to twice as many, it changed by 7% for that jump and by 4% for one of Al in CuAl2. Twice as many images changed it by 2% or less for Mn in Cu and Nb in Al3Nb, by 3 and 12 µΩ·cm (17% and nearly all, of values near zero) for Ir in IrAl and Rh in RhSi, and by 6 to 48% for Co in Cu, Rh, Ir, W and Co2Si, whose electronic state seems to switch on the way. A band of 11 images changed it by at most 5% in five crooked jumps, and twice the broadening raised Mo's by 11%. On unrelaxed jumps in PBEsol, a rough second route through the program's own linear response gave the force at the top within about 15% in Cu and Al and 35% in Mo. The single relaxation time is untested, and matters most where electrons and holes nearly cancel.", "lab check": "This method missed its lab check. Against 14 firmly measured effective charges times resistivities, nearly all in noble or simple metals, the main method had the wrong sign in 1 (sodium, whose cold cell distorted), and erred by a factor of 1.7 on average, with a wrong sign counted as tenfold. Against 14 less certain ones it had the wrong sign in 4, and the factor was 3.3. In transition metals its sign was wrong in 3 of 4. Most measurements include the direct force, and laboratories differ severalfold. We found none for Ru, Mo, Rh, Ir, W or a compound.", "host": {"formula": "Mo", "structure": "bcc", "space group": "Im-3m (229)", "a, b and c in r²SCAN, Å": [3.151, 3.151, 3.151]}, "jump": {"sites": "from the Mo site to another", "length, Å": 2.73, "in units of a, b and c": [0.5, 0.5, 0.5]}, "result": {"about": "K is the current's work over the whole jump, divided by the jump's length, the charge e and the current density. It's negative where the atom is pushed along the electrons' flow, towards the anode, and K over the metal's resistivity is the wind's part of this jump's effective charge Z*. The field's direct force isn't in it. An element's measured Z* combines all the jumps that carry it through the crystal, and a solute's also has the flow of vacancies around it.", "the wind's coefficient K, in µΩ·cm, for a current along the jump": {"r²SCAN": -183, "PBEsol": -165, "RPBE": -174, "LAK": -213}, "K with the Fermi level 0.05 eV lower and higher, in r²SCAN": [-191, -171], "direction": "As calculated, with the current along the jump, the wind pushes it along the electrons' flow in each method, and their range is 26% of their mean. K's real sign may be the opposite, since this method often had the wrong sign against the few, uncertain measurements in transition metals.", "the size of its mean force at 10 MA/cm², in r²SCAN, eV/µm": 0.18, "the highest energy over the start, with no current, eV": {"r²SCAN": 0.95, "PBEsol": 0.85, "RPBE": 0.76}, "rates": {"about": "The common logarithm of (kT/h) exp(−E/kT), per second, for this jump once the vacancy is there, with the highest energy as E. The prefactor is assumed, so it may be a power of ten or two off. In our tests, larger cells changed such barriers by up to 7%, or by up to about 2.5 powers of ten at 105 °C.", "105 °C": {"r²SCAN": 0.2, "PBEsol": 1.6, "RPBE": 2.8}, "400 °C": {"r²SCAN": 6.0, "PBEsol": 6.8, "RPBE": 7.5}}}, "along the path, in r²SCAN": {"the atom's progress along the jump at each image, Å": [0.11, 0.42, 0.73, 1.04, 1.37, 1.69, 2.0, 2.31, 2.62], "energy at each image, eV": [0.0, 0.11, 0.4, 0.76, 0.95, 0.76, 0.4, 0.11, 0.0], "K in each stretch between images, µΩ·cm": [-304, -282, -116, -96, -96, -116, -282, -304], "its nearest atoms in r²SCAN, Å": {"at the start": ["3 Mo at 2.74", "3 Mo at 2.79", "1 Mo at 2.86", "3 Mo at 3.02", "3 Mo at 3.18"], "at the top": ["6 Mo at 2.68"]}, "the whole defect's resistivity, µΩ·cm per at.%": {"by our script, with Ziman's formula, along the jump": {"at the start": 8.65, "at the middle image": 11.9}, "at the start, as a mean over directions": {"by that formula": 9.16, "by the program's own solver, in r²SCAN": 8.37}}}, "series": ["The electrons' wind on dissolved Pt in conductors for wiring", "The electrons' wind on atoms that jump 2.73 Å into a vacancy of Mo"], "structures, in r²SCAN": {"crystal": {"primitive vectors, Å": [[-1.5755, 1.5755, 1.5755], [1.5755, -1.5755, 1.5755], [1.5755, 1.5755, -1.5755]], "atoms, Å": ["Mo 0 0 0"], "supercell, in primitive vectors": [[4, 0, 0], [0, 4, 0], [0, 0, 4]]}, "the jump's two sites, Å": [[0.0, 0.0, 0.0], [1.5755, 1.5755, 1.5755]], "the atom and its nearest at the start, from its first site": ["Pt 0.062 0.062 0.062", "Mo 1.609 1.608 -1.587", "Mo -1.587 1.609 1.609", "Mo 1.608 -1.589 1.609", "Mo 1.604 -1.583 -1.584", "Mo -1.586 -1.585 1.604", "Mo -1.584 1.605 -1.585", "Mo -1.59 -1.59 -1.59", "Mo 3.08 0.024 0.024", "Mo 0.025 0.024 3.081", "Mo 0.024 3.081 0.023", "Mo -0.003 -3.115 -0.003", "Mo -3.116 -0.003 -0.004", "Mo -0.003 -0.002 -3.116", "Mo -0.008 3.139 3.139", "Mo 3.14 3.14 -0.008", "Mo 3.141 -0.009 3.14"], "the atom and its nearest at the top, from its first site": ["Pt 0.788 0.788 0.788", "Mo 1.595 1.597 -1.634", "Mo 1.598 -1.632 1.599", "Mo 3.209 -0.02 -0.022", "Mo -1.633 1.596 1.598", "Mo -0.023 3.207 -0.024", "Mo -0.02 -0.021 3.21", "Mo 0.035 3.092 3.09", "Mo 1.541 -1.517 -1.515", "Mo 3.095 0.033 3.093", "Mo -1.52 1.542 -1.517", "Mo -1.519 -1.52 1.541", "Mo 3.095 3.096 0.035", "Mo 1.579 1.577 4.703", "Mo -0.004 -0.001 -3.128", "Mo 1.577 4.705 1.578", "Mo -0.002 -3.129 -0.002", "Mo -3.13 -0.002 -0.005", "Mo 4.705 1.578 1.58", "Mo 3.163 3.162 3.165", "Mo -1.587 -1.586 -1.589"]}, "run_times": ["r²SCAN relaxation of the perfect crystal (1 atoms): 5 s on 8 vCPUs (AMD EPYC).", "r²SCAN relaxations and nudged elastic band in the DFT code (63 atoms): 3,221 s on 16 vCPUs (AMD EPYC).", "r²SCAN single points along a jump, with their models in local orbitals, in the DFT code (63 atoms): 579 s on 16 vCPUs (AMD EPYC).", "PBEsol stresses of the perfect crystal, for its volume, in the DFT code (1 atoms): 10 s on 8 vCPUs (AMD EPYC).", "PBEsol single points along a jump, with their models in local orbitals, in the DFT code (63 atoms): 480 s on 16 vCPUs (AMD EPYC).", "RPBE stresses of the perfect crystal, for its volume, in the DFT code (1 atoms): 6 s on 8 vCPUs (AMD EPYC).", "RPBE single points along a jump, with their models in local orbitals, in the DFT code (63 atoms): 1,545 s on 16 vCPUs (Intel Xeon).", "LAK stresses of the perfect crystal, for its volume, in the DFT code (1 atoms): 7 s on 8 vCPUs (AMD EPYC).", "LAK single points along a jump, with their models in local orbitals, in the DFT code (63 atoms): 544 s on 16 vCPUs (AMD EPYC 9R45).", "r²SCAN residual resistivity in the DFT code (63 atoms): 164 s on 16 vCPUs (Intel Xeon 6975P-C)."]}